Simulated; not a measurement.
{"formula": "ZrSnS3", "space_group": "Pnma", "property": "the optical frequencies, with the atoms that move in each", "method": {"name": "lattice dynamics at Γ, starting from the crystal as relaxed in HSE06", "program": "our DFT code", "run_in": "HSE06", "as_run": ["Our DFT code calculated the vibrations at Γ by perturbation theory in HSE06, for the relaxed crystal. The force constants come from a coarser k-mesh than usual, and are corrected by the change that r²SCAN shows between the two."], "in_general": "The harmonic frequencies at the zone centre of the primitive cell are calculated in the ground state's own method and magnetic order, for a metal or an insulator. They leave out the longitudinal shift, anharmonicity and the rest of the zone, so they can't show that a crystal is stable. Against 15 or more crystals' measurements, r²SCAN's and HSE06's highest frequency was typically 2 or 3% off, more if soft. Our DFT code gives the force constants, or VASP the forces on displaced atoms, from which our own scripts take them. The scripts impose the crystal's symmetry and the acoustic sum rule, and find the modes."}, "notes": ["Our DFT code calculated the vibrations at Γ by perturbation theory in HSE06, for the relaxed crystal. The force constants come from a coarser k-mesh than usual, and are corrected by the change that r²SCAN shows between the two."], "structure": {"cell": {"a": 9.526, "b": 3.73, "c": 14.273}, "sites": [["Zr", "4c", 0.1555, 0.25, 0.0497], ["Sn", "4c", 0.0604, 0.25, 0.6666], ["S", "4c", 0.0141, 0.25, 0.8956], ["S", "4c", 0.179, 0.25, 0.4965], ["S", "4c", 0.2631, 0.25, 0.2122]], "relaxed_in": "HSE06", "starting_structure": "a measured one from the Crystallography Open Database"}, "values": {"lowest_optical_vibration_at_Γ_in_cm⁻¹": 25, "highest_vibration_at_Γ_without_the_longitudinal_shift_in_cm⁻¹": 340}, "notes_on_the_results": {"notes": ["Optical vibrations at Γ in cm⁻¹, each with the element that has the largest share of its kinetic energy: 25 (40% Sn), 25 (39% Sn), 29 (80% Sn), 30 (79% Sn), 36 (74% Sn), 45 (48% Sn), 49 (72% Sn), 51 (73% Sn), 55 (53% Zr), 63 (64% Zr), 65 (48% Zr), 71 (46% Sn), 72 (46% Sn), 72 (50% Sn), 80 (75% Sn), 82 (78% Zr), 83 (78% Zr), 123 (44% Sn), 124 (47% Sn), 158 (47% Zr), 159 (54% Zr), 166 (70% S), 167 (69% S), 188 (88% S), 188 (87% S), 206 (86% S), 212 (84% S), 218 (87% S), 225 (89% S), 225 (89% S), 226 (89% S), 227 (89% S), 229 (89% S), 237 (99% S), 237 (100% S), 242 (73% S), 246 (99% S), 247 (100% S), 253 (72% S), 258 (84% S), 260 (88% S), 264 (82% S), 268 (99% S), 270 (83% S), 278 (98% S), 292 (80% S), 293 (74% S), 300 (76% S), 304 (87% S), 311 (78% S), 314 (85% S), 315 (60% S), 325 (96% S), 325 (96% S), 327 (86% S), 336 (73% S), 340 (64% S). In a polar crystal these are the transverse frequencies.", "Each element's frequency in cm⁻¹, if one of its atoms moved in every primitive cell, all in step, with the other atoms held, as a root mean square over sites and directions: Zr 170, Sn 112 and S 243. That leaves out the forces between an atom and its own copies, the nearest 3.7 Å away, so an atom that moved alone could be far faster. The root mean square of all the frequencies at Γ, with the three acoustic ones as zero, is 209 cm⁻¹."]}, "run_times": {"this_calculation": ["Our DFT code, HSE06 DFPT Γ-point phonons with their ground state (20 atoms, 10 k-points): 3.8 min on 32 vCPUs (AMD EPYC).", "Our DFT code, r²SCAN DFPT Γ-point phonons with their ground state, 2 runs (20 atoms): 20 s (10 k-points) and 49 s (60 k-points) on 16 vCPUs (AMD EPYC).", "Together these used 2.3 vCPU-hours."]}}